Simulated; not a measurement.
{"material": "Ta2Si", "structure_type": "CuAl2 type", "space_group": "I4/mcm (140)", "method": "Plane-wave PAW DFT, on a perfect, fully ordered crystal. r²SCAN, PBEsol and RPBE each relaxed it at 0 K within its space group, and searched its primitive cell for a lower electronic or magnetic state. Each keeps its own lattice. The main method is r²SCAN, whose lattice and moments any further method takes, with no such search. Spin–orbit coupling is left out unless it's named. Each film or square line is a flawless single crystal at 295 K, with the bulk's bands, and with walls that are assumed to scatter every electron diffusely. Grain boundaries, liners, surface states and confinement are left out, so the narrowest widths only show that model's limit. It's solved in the relaxation-time approximation, in which each state takes the transport time of the nearest patch of the Fermi surface in the bulk's full Boltzmann solution for scattering by phonons. A mean is over 192 evenly spread orientations, as for long grains in series.", "lab_check": "This model passed its lab check on elemental metals' films. With diffuse faces the main method differed from 16 measured rises in resistivity of thin single-crystal films, of 6 elemental metals and nearly all from one laboratory, by 39% on average (12 too low), where our limit for passing is 50%, and gave about half of the one magnet's. It differed from 12 less certain values by a factor of 1.5 on average. An earlier study of this model missed a stricter limit on more films. Lines are unchecked. No compound has a firm check.", "conventional_cell_by_method": {"r²SCAN": {"a_A": 6.166, "c_A": 5.0513}, "PBEsol": {"a_A": 6.1338, "c_A": 5.0426}, "RPBE": {"a_A": 6.2225, "c_A": 5.1107}}, "primitive_cell_in_r²SCAN": {"vectors_A": [[-3.083, 3.083, 2.5257], [3.083, -3.083, 2.5257], [3.083, 3.083, -2.5257]], "fractional_sites": [["Ta", 0.1635, 0.3365, 0.5], ["Ta", 0.3365, 0.8365, 0.1729], ["Ta", 0.8365, 0.6635, 0.5], ["Ta", 0.6635, 0.1635, 0.8271], ["Si", 0.75, 0.75, 0.0], ["Si", 0.25, 0.25, 0.0]]}, "largest_difference_from_a_fuller_solution_on_the_Cartesian_axes_at_5_to_20_nm_percent": {"r²SCAN": 0.2, "PBEsol": 0.3, "RPBE": 0.2, "r²SCAN with spin–orbit coupling": 0.3}, "widths_nm": [2, 3, 4, 5, 7, 10, 15, 20, 30, 50], "mean_resistivity_uohm_cm": {"r²SCAN": {"bulk": 37.8, "film": [78.9, 66.0, 59.1, 54.9, 49.9, 46.1, 43.2, 41.7, 40.4, 39.3], "line": [123.0, 94.9, 80.5, 71.7, 61.7, 54.2, 48.4, 45.6, 42.9, 40.8]}, "PBEsol": {"bulk": 38.2, "film": [80.9, 67.5, 60.4, 56.0, 50.8, 46.9, 43.8, 42.3, 40.8, 39.7], "line": [127.0, 97.4, 82.5, 73.5, 63.1, 55.3, 49.3, 46.3, 43.5, 41.3]}, "RPBE": {"bulk": 40.6, "film": [82.7, 69.4, 62.4, 58.0, 52.9, 49.0, 46.1, 44.6, 43.2, 42.1], "line": [128.0, 98.8, 84.0, 75.1, 64.9, 57.3, 51.4, 48.5, 45.8, 43.6]}, "r²SCAN with spin–orbit coupling": {"bulk": 39.9, "film": [96.6, 79.0, 69.7, 63.9, 57.1, 51.8, 47.6, 45.6, 43.6, 42.0], "line": [161.0, 121.0, 100.0, 88.1, 74.0, 63.4, 55.1, 51.1, 47.2, 44.2]}}, "least_and_most_of_the_orientations_tried_in_r²SCAN_uohm_cm": {"film": {"5 nm": [37.0, 64.5], "10 nm": [32.6, 53.3], "20 nm": [30.2, 47.8]}, "line": {"5 nm": [45.5, 83.2], "10 nm": [37.0, 62.1], "20 nm": [32.4, 51.9]}}, "by_top_face_in_r²SCAN_uohm_cm": {"(001), with the current along [100]": {"film": {"5 nm": 64.5, "10 nm": 53.3, "20 nm": 47.8}, "line": {"5 nm": 77.5, "10 nm": 60.2, "20 nm": 51.3}}, "(001), with the current at right angles to [100]": {"film": {"5 nm": 64.5, "10 nm": 53.3, "20 nm": 47.8}, "line": {"5 nm": 77.5, "10 nm": 60.2, "20 nm": 51.3}}, "(100), with the current along [001]": {"film": {"5 nm": 37.7, "10 nm": 32.9, "20 nm": 30.3}, "line": {"5 nm": 45.7, "10 nm": 37.2, "20 nm": 32.6}}, "(100), with the current at right angles to [001]": {"film": {"5 nm": 58.8, "10 nm": 50.7, "20 nm": 46.5}, "line": {"5 nm": 77.6, "10 nm": 60.2, "20 nm": 51.3}}, "(110), with the current along [001]": {"film": {"5 nm": 37.0, "10 nm": 32.6, "20 nm": 30.2}, "line": {"5 nm": 45.5, "10 nm": 37.0, "20 nm": 32.4}}, "(110), with the current at right angles to [001]": {"film": {"5 nm": 59.8, "10 nm": 51.0, "20 nm": 46.7}, "line": {"5 nm": 82.7, "10 nm": 61.7, "20 nm": 51.7}}, "(101), with the current along [11-1]": {"film": {"5 nm": 56.4, "10 nm": 47.8, "20 nm": 43.2}, "line": {"5 nm": 72.5, "10 nm": 55.6, "20 nm": 47.0}}, "(101), with the current at right angles to [11-1]": {"film": {"5 nm": 57.9, "10 nm": 49.3, "20 nm": 44.7}, "line": {"5 nm": 76.1, "10 nm": 57.9, "20 nm": 48.9}}, "(111), with the current along [10-1]": {"film": {"5 nm": 55.0, "10 nm": 45.6, "20 nm": 40.9}, "line": {"5 nm": 70.5, "10 nm": 53.2, "20 nm": 44.6}}, "(111), with the current at right angles to [10-1]": {"film": {"5 nm": 59.6, "10 nm": 49.5, "20 nm": 44.6}, "line": {"5 nm": 75.7, "10 nm": 57.5, "20 nm": 48.5}}}, "mean_resistivity_of_a_10_nm_line": {"range_across_methods_as_percent_of_their_mean": 16.0, "over_copper's_in_the_same_functional": {"r²SCAN": 6.67, "PBEsol": 6.89, "RPBE": 6.6, "r²SCAN with spin–orbit coupling": 7.8}}, "mean_resistivity_of_a_5_nm_line": {"range_across_methods_as_percent_of_their_mean": 21.0, "over_copper's_in_the_same_functional": {"r²SCAN": 4.94, "PBEsol": 5.12, "RPBE": 4.87, "r²SCAN with spin–orbit coupling": 6.07}}, "run_times": ["r²SCAN relaxation of the crystal, with a search for lower electronic states, in the DFT code (6 atoms): 246 s on 16 vCPUs (AMD EPYC).", "PBEsol relaxation of the crystal, with a search for lower electronic states, in the DFT code (6 atoms): 151 s on 32 vCPUs (AMD EPYC).", "RPBE relaxation of the crystal, with a search for lower electronic states, in the DFT code (6 atoms): 161 s on 32 vCPUs (AMD EPYC).", "r²SCAN phonons and phonon-limited resistivity, in the DFT code (6 atoms): 2,058 s on 32 vCPUs (AMD EPYC).", "PBEsol phonons and phonon-limited resistivity, in the DFT code (6 atoms): 943 s on 32 vCPUs (AMD EPYC).", "RPBE phonons and phonon-limited resistivity, in the DFT code (6 atoms): 1,183 s on 32 vCPUs (AMD EPYC).", "phonons and phonon-limited resistivity in the DFT code, with no result as it passed its time limit: 18,004 s on 32 vCPUs (AMD EPYC).", "r²SCAN with spin–orbit coupling phonons and phonon-limited resistivity, in the DFT code (6 atoms): 549 s on one H200."]}